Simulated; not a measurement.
{"formula": "ScAu4", "space_group": "I4/m", "property": "surface energy and work function", "of": {"face": "(1 1 0)", "termination": "Au, with Au at 0.96 Å and Sc at 1.87 Å beneath it as cut"}, "method": {"name": "r²SCAN on a slab", "program": "dft", "known_error": "In our r²SCAN tests, work functions were 0.2 eV too low on average and up to 0.7 (37 faces of 16 crystals), and five elements' mean surface energies within 21% of measurement; compounds' are untested."}, "notes": ["The surface stress is rough: in our test on one face of a metal, it went from 0.8 to 1.9 N/m with the mesh and the thickness.", "The cut breaks 42.2 Au–Au (2.88 to 3.01 Å) and 10.6 Sc–Au (2.95 Å) bonds per nm², for the two new faces together.", "The slab is bare and stoichiometric. A learned potential (PET-OMat) chose its cut and starting positions, from which r²SCAN relaxed it. A reconstruction may have been missed, and no other thickness was tried.", "The values leave out spin–orbit coupling."], "values": {"surface_energy_J_per_m2": 1.3, "work_function_eV": 4.79, "tensile_surface_stress_averaged_over_directions_N_per_m": 1.7, "outer_atoms_move_out_from_slab_middle_A": {"Au": -0.09}}, "structure": {"cell": {"a": 6.611, "c": 4.051}, "sites": [["Sc", "2a", 0, 0, 0], ["Au", "8h", 0.203, 0.3976, 0]], "relaxed_in": "r²SCAN", "starting_structure": "a calculated one from the Materials Project", "slab": {"atoms": 15, "thickness_A": 14.0, "surface_cell": {"a": 4.05, "b": 5.09, "gamma": 66.6}}}, "ground_state": {"method": "r²SCAN", "program": "dft", "energy_above_hull_meV_per_atom": 0, "magnetic_order": "none"}, "run_times": {"this_property": ["The learned potential PET-OMat, first guess at the structure, which DFT may not use (5 atoms): 8 s on 4 vCPUs (AMD EPYC).", "The learned potential PET-OMat, screening and relaxations of candidate slabs, 3 runs (at most 112 atoms): from 26 s (1 face) to 86 s (15 faces) on 16 vCPUs (AMD EPYC), summing to 2.4 min.", "r²SCAN relaxation in a fixed cell, 3 runs (cell with vacuum, 4 steps): from 17 s (15 atoms, 81 k-points) to 60 s (25 atoms, 64 k-points) on 16 vCPUs (AMD EPYC), summing to 2.0 min.", "r²SCAN single point, 4 runs: from 9 s (5 atoms, 14×14×14 k-mesh) to 75 s (25 atoms, 121 k-points, cell with vacuum) on 16 vCPUs (AMD EPYC), summing to 2.9 min.", "r²SCAN single point, 2 runs (5 atoms): 74 s (2,299 k-points) and 83 s (2,464 k-points) on 4 vCPUs (AMD EPYC).", "Together these used 2.1 vCPU-hours.", "These runs were for 3 cuts of its faces together."]}}